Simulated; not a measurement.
{"formula": "Rb3FeF6", "space_group": "Fm-3m", "property": "lattice thermal conductivity", "of": {"temperature_K": 300}, "method": {"name": "harmonic phonons by finite displacements in r²SCAN+U", "program": "Our DFT code for the forces and phonopy 4.13 for the interpolation, with our own scripts for the force constants and sums", "known_error": "In our tests of r²SCAN, 11 of 136 crystals with a measured structure had an imaginary mode, and in 7 crystals whose lowest mode was at 20i to 73i cm⁻¹, VASP's lay within 9 cm⁻¹ of it."}, "notes": ["Its magnetic state has less symmetry than its space group, as has any distortion that comes with it, which can split modes, and where it makes two kinds of one named point, the softer is listed.", "The remaining notes are on the crystal's structure and ground state.", "In our tests on five chlorides and bromides, the gap in r²SCAN with a U was up to 1.5 eV too narrow. We have tested no fluoride, whose gap may be several eV too narrow.", "r²SCAN+U can choose the wrong magnetic order, or give one to a crystal that really has none."], "caution": "Some of these results are doubtful; see the notes after them.", "values": {"conductivity_W_per_m_K": null}, "structure": {"cell": {"a": 9.096}, "sites": [["Rb", "4a", 0, 0, 0], ["Rb", "8c", 0.25, 0.25, 0.25], ["Fe", "4b", 0.5, 0.5, 0.5], ["F", "24e", 0.2869, 0, 0]], "relaxed_in": "r²SCAN+U (U = 2.5 eV on Fe)", "starting_structure": "a calculated one from the Materials Cloud three-dimensional crystals database, as copied in the data set Massive Atomic Diversity"}, "ground_state": {"method": "r²SCAN+U", "program": "our DFT code", "energy_above_hull_meV_per_atom": 18, "magnetic_order": "antiferromagnetic", "kind_of_order_is_decided_in_this_method": false}, "notes_on_the_results": {"notes": ["No conductivity was calculated, since the Boltzmann equation needs every phonon to be real.", "There are imaginary modes at 4 of the 4 wavevectors that were calculated. The lowest calculated mode is 81i cm⁻¹ at Γ. It has 100% of its kinetic energy on F. F moves furthest. So the crystal would distort at 0 K, unless zero-point motion prevents it. Heat can make such a structure stable, which harmonic phonons can't show.", "The remaining notes are on the crystal's structure and ground state.", "The crystal lies 18 meV per atom above another structure of this formula, one built by analogy with a form of Na₃FeF₆, in space group P2_1/c.", "The magnetic order is undecided, since the lowest states are too close to rank with confidence.", "The gap depends on the order: in r²SCAN+U and on the same k-points, another state, with a net moment of 5.0 μB per formula unit, has a gap that is 0.16 eV narrower."]}, "run_times": {"this_property": ["Our DFT code, r²SCAN+U single point (20 atoms, 32 k-points, spin-polarised): 24 s on 4 vCPUs (AMD EPYC).", "Our DFT code, r²SCAN+U single point, 35 runs (spin-polarised): from 10 s (20 atoms, 32 k-points) to 24 s (40 atoms, 16 k-points) on 16 vCPUs (AMD EPYC), summing to 9.9 min.", "Our DFT code, PBEsol+U single point, 2 runs (20 atoms, spin-polarised): 12 s (36 k-points) and 18 s (108 k-points) on 4 vCPUs (AMD EPYC).", "Our DFT code, PBEsol+U relaxation (20 atoms, 36 k-points, spin-polarised, 5 steps): 9 s on 16 vCPUs (AMD EPYC).", "Our DFT code, PBEsol+U single point with band energies, 2 runs (20 atoms, 108 k-points, spin-polarised): 11 s (bands at 24 k-points) and 14 s (bands at 40 k-points) on 16 vCPUs (AMD EPYC).", "Our DFT code, PBEsol+U DFPT permittivity and Born charges with their ground state (20 atoms, 36 k-points, further k-points of its own for the field's response, spin-polarised): 21 s on 16 vCPUs (AMD EPYC).", "phonopy, phonon spectrum and thermal properties from given force constants (10 atoms): 4 s on 4 vCPUs (AMD EPYC).", "phonopy, phonon density of states from given force constants (10 atoms): 3 s on 4 vCPUs (AMD EPYC).", "Together these used 2.9 vCPU-hours."]}}